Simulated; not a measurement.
{"formula": "CeCuPb", "space_group": "P6_3/mmc", "property": "surface energy and work function", "of": {"face": "(1 0 -1 0)", "termination": "half a plane of Ce, with CuPb at 1.33 Å beneath it as cut"}, "method": {"name": "r²SCAN on a slab", "program": "dft", "known_error": "In our r²SCAN tests on four faces of Fe and Ni, work functions were 0.25 to 1.0 eV too low, and Fe's mean surface energy matched measurement; other magnets' are untested."}, "notes": ["The slab was started in the crystal's magnetic order, and no other was tried at the face.", "Its f electrons can settle in other orbitals than the crystal's, which isn't checked directly. In our tests that moved a metal's surface energy by about 0.1 J/m², and made an oxide's far too high.", "The surface stress is rough: in our test on one face of a metal, it went from 0.8 to 1.9 N/m with the mesh and the thickness.", "The moments are sizes, for each element's outermost atoms, however deep those lie. Each is within a sphere whose radius is about 0.4 of its atom's shortest bond, so a change in that bond at the face changes the value by that alone.", "The cut leaves half of one plane on each side, and a face that ends in a whole plane can have very different values.", "The cut breaks 15.9 Ce–Cu (3.36 Å), 15.9 Ce–Pb (3.36 Å) and 5.3 Cu–Pb (2.67 Å) bonds per nm², for the two new faces together.", "The slab is bare and stoichiometric. A learned potential (PET-OMat) chose its cut and starting positions, from which r²SCAN relaxed it, with its middle held. A reconstruction may have been missed, and no other thickness was tried.", "The values leave out spin–orbit coupling.", "The remaining notes are on the crystal's structure and ground state.", "r²SCAN leaves the 4f electron of trivalent Ce at the Fermi level, which can make an insulator a metal. A partly filled 4f shell has several states in r²SCAN, and a calculation can end in one that is up to 0.1 eV per atom above the lowest.", "r²SCAN can give a metal moments that are too large, or that the real one lacks, and can choose the wrong order."], "caution": "Some of these results are doubtful; see the notes after them.", "values": {"surface_energy_J_per_m2": 1.17, "work_function_eV": 2.14, "tensile_surface_stress_averaged_over_directions_N_per_m": 0.3, "outer_atoms_move_out_from_slab_middle_A": {"Ce": -0.3}, "moment_within_spheres_of_topmost_atoms_μB": {"Ce": 1.08}, "their_moment_within_spheres_in_the_crystal_μB": {"Ce": 1.07}}, "structure": {"cell": {"a": 4.617, "c": 8.194}, "sites": [["Ce", "2a", 0, 0, 0], ["Cu", "2c", "1/3", "2/3", 0.25], ["Pb", "2d", "1/3", "2/3", 0.75]], "relaxed_in": "r²SCAN", "starting_structure": "a calculated one from the Open Quantum Materials Database", "slab": {"atoms": 24, "thickness_A": 16.0, "surface_cell": {"a": 4.62, "b": 8.19, "gamma": 90.0}}}, "ground_state": {"method": "r²SCAN", "program": "dft", "energy_above_hull_meV_per_atom": 45, "magnetic_order": "antiferromagnetic", "kind_of_order_is_decided_in_this_method": false}, "notes_on_the_results": {"notes": ["The final run lies 0.02 J/m² below the end of the relaxation, so it may be in another state of its spins or orbitals, in which the atoms weren't relaxed.", "The final run leaves forces of up to 0.10 eV/Å, so the moves are rough.", "The remaining notes are on the crystal's structure and ground state.", "The crystal lies 45 meV per atom above another structure of this formula, one from OQMD in space group F-43m.", "The magnetic order is undecided, since the lowest states are too close to rank with confidence.", "Spin–orbit coupling takes the ground state's density of states at the Fermi level from 0.13 to 0.15 per eV per atom."]}, "run_times": {"this_property": ["The learned potential PET-OMat, first guess at the structure, which DFT may not use (12 atoms): 10 s on 4 vCPUs (AMD EPYC).", "The learned potential PET-OMat, screening and relaxations of candidate slabs, 4 runs (at most 96 atoms): from 66 s (1 face) to 7.3 min (13 faces) on 16 vCPUs (AMD EPYC), summing to 11 min.", "r²SCAN relaxation in a fixed cell, with its SCF unconverged, 3 runs (24 atoms, spin-polarised, cell with vacuum): from 16 min (32 k-points) to 29 min (40 k-points) on 16 vCPUs, summing to 63 min.", "r²SCAN relaxation in a fixed cell, 3 runs (24 atoms, spin-polarised, cell with vacuum): from 75 min (32 k-points, 5 steps) to 1.9 h (40 k-points, 8 steps) on 32 vCPUs, summing to 5.0 h.", "r²SCAN single point, with its SCF unconverged, 3 runs (24 atoms, spin-polarised, cell with vacuum): from 35 min (60 k-points) to 46 min (84 k-points) on 16 vCPUs (Intel Xeon), summing to 2.1 h.", "r²SCAN single point, 3 runs (24 atoms, spin-polarised, cell with vacuum): from 40 min to 2.3 h (both of those: 84 k-points) on 32 vCPUs (Intel Xeon), summing to 4.0 h.", "r²SCAN single point, 3 runs (12 atoms, spin-polarised): from 3.6 min (720 k-points) to 4.4 min (756 k-points) on 16 vCPUs, summing to 12 min.", "Together these used 344 vCPU-hours.", "These runs were for 3 cuts of its faces together."]}}